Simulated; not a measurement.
{"defect": "a dangling bond on Si, backed by three Si", "passivant": "Cl", "place": "0.7 Å into the Si from interface 2, the lower (001) face of Si under HfO₂", "stack": "HfO₂ on Si(001)", "series": ["one dangling bond's passivants (at H124, a dangling bond on Si, backed by three Si) in a stack of HfO₂ on Si(001), by the passivant", "Cl on the dangling bonds in a stack of HfO₂ on Si(001)"], "model": "The clean cell has 237 atoms and is 10.9 × 10.9 Å in the plane. It repeats 17 Å of Si and 14 Å of amorphous HfO₂, with no vacuum. The cell is a periodic stack of 17 Å of Si(001), at its own r²SCAN lattice in the plane, and 14 Å of amorphous HfO₂, of about 10.0 g/cm³. The channel's two faces have 24 Si–O and 4 Si–H bonds, and 2 Si–Si between their own atoms. The film has just enough oxygen to close every shell. The learned potentials NEP89 and PET-MAD melted the film and cooled it over about 160 ps, with restraints that kept the faces' chosen bonds, the layers and a small dipole, and kept it from crystallising. It was chosen from several such quenches for a clean gap and a weak field in the channel, in r²SCAN. r²SCAN made and undid 24 defects in it, to let it settle, and relaxed its atoms and its period. A real interface has many local structures, and this is only one model.", "method": "Plane-wave PAW DFT in our DFT code, with waves that fade out about a cutoff of 510 eV and end at 561, the one k-point (¼, ¼, ¼) and 0.01 eV of Gaussian smearing. The meta-GGA r²SCAN and the screened hybrid HSE06 each relaxed all the atoms, at a fixed lattice. The learned potential PET-MAD, which knows no charge, relaxed 9 starts of the bare defect and 42 with the passivant, and proposed their forms. Rough neutral single points, and then the relaxed states' orbitals, suggested which charges could be stable with the Fermi level between about -1.6 and 2.7 eV on HSE06's scale below. No charge past ±4 was tried, nor past ±2 in a cell that differs from the clean one only by an O atom or an added H. r²SCAN relaxed the likeliest forms, and any that were built by rule, with the charge +1, 0 or −1 when bare and 0 with the passivant. In each charge that the passivated one held, it also relaxed any new form among the lowest two that another learned potential found from those forms and 32 or more distortions. For the passivated defect that search had two rounds, whose starts and forms are counted together, repeats included. The second had more and other distortions, and handed up to twice as many forms to r²SCAN. HSE06 relaxed the lowest of them, and further starts. Each charge's lowest state was then solved again with a free spin and a search for lower electronic states. A charge counts only if it stays at the defect, and its periodic images are removed by this study's own solution of Komsa and Pasquarello's model for layered dielectrics. The single points are only of the charges that HSE06 holds. So small a cell can't show a shallow level. A layer's band edges are calculated apart, in the same functional on a k-mesh, and lined up by the potential at its inner atoms. They are the bulk material's, and lack a thin layer's confinement, though a monolayer's are those of the lone sheet. A crystal's have r²SCAN's shift from spin–orbit coupling, which nothing else has, and a glass's lie in the tails of its bands. No energy has vibrations or temperature.", "known_errors": "Against 10 measured activation energies of H₂'s reaction with dangling bonds and of the H's loss, with zero-point terms, HSE06 was 0.35 eV off on average (16% of their size). That missed our marks, but beat predicting no change between like cases. The others' mean misses were: HISS 0.36 eV (17%), r²SCAN 0.39 eV (18%). At the Si and Ge of a channel, its barriers counted from H₂ in the gas were on average 0.33 eV too low (21%), and its energies to free an H atom 0.48 eV too high (18%). Some of the measured barriers count from H₂ dissolved in the oxide, which could move that first error by 0.1 eV (6%) either way. Those are all in Si, SiGe, SiC or SiO₂, and no other material's, passivant's or step's energy was checked. r²SCAN's anharmonic X–H stretches were on average 2.6% from 12 measured ones, some of them on free surfaces. That failed our check, as it did no better between like cases than predicting no change. Against 10 measured levels of dangling bonds at Si and SiC under SiO₂, HSE06 was 0.58 eV off on average (28% of the gap). That failed our check, as it did no better between like cases than predicting no change. On Si its +1/0 levels were on average 0.31 eV too low (28%), and its 0/−1 levels 0.13 eV too high (12%). On SiC those of a C adatom over a second-layer C, which may not be the measured centre, were 2.01 eV too high (62%). Against 46 measured levels of main-group defects in bulk crystals, placed in the middle of such stacks' channels, HSE06 gave a value for 43, and was 0.13 eV off on average (7% of the gap). That missed our marks, but beat predicting no change between like cases. Against 24 measured levels of transition metals placed likewise, HSE06 was 0.18 eV off on average (13% of the gap). That passed our check. Against 9 measured levels in insulators, which are less surely assigned, HSE06 gave a value for 7, and was 0.54 eV off on average (8% of the insulator's calculated gap), mostly too low. That missed our marks, but beat predicting no change between like cases. Against 36 measured valence offsets at insulators, HSE06 was 0.73 eV off on average (36% of their size), mostly too low. That missed our marks, but beat predicting no change between like cases. HSE06's isotropic hyperfine couplings were a median of 22% from 9 measured ones. That missed our marks, but beat predicting no change between like cases. This stack's HSE06 barrier for holes from Si into amorphous HfO₂, as a mean over its interfaces, is 0.20 eV (8%) under the median of 6 laboratories' measurements, which span 0.6 eV. This stack's HSE06 barrier for electrons from the valence edge of Si into amorphous HfO₂, as a mean over its interfaces, is 0.07 eV (2%) under one laboratory's measurement. A 4×4 k-mesh moved r²SCAN's formation energies of seven defects by up to 0.03 eV (about 1%) in a stack on Si that is 12 Å wide, and a Si vacancy's by 0.18 eV (about 5%) in one of 11 Å. The search for forms had one round unless the method says two, and it can miss a lower one, above all in a glass. After one round, a harder search put some charge over 0.1 eV lower in r²SCAN in 18 of 70 random defects, by 0.55 eV on average (19% of those formation energies) and up to 1.3. After two, a third round did so in 8 of 50 others, by 0.47 eV on average (23% of those formation energies) and up to 1.0. A state with fewer than two unpaired electrons had our DFT code's light search for lower electronic states, and its standard one lowered none of 180 such states. In 139 defects, VASP's r²SCAN levels on the same structures differed by 0.02 eV on average (0.8% of the first layer's HSE06 gap). In 73 cases drawn at random, a wider search from another seed found a passivated form over 0.1 eV lower in r²SCAN for 21, by up to 3.44 eV (74% of its binding energy). In 69 cases, VASP's r²SCAN binding energy on the same structures differed by 0.03 eV on average (0.5%).", "notes": ["The stack was built round an H atom at this site, so a larger passivant may have less room than one that was there as the insulator grew.", "In each charge the search preferred forms in which the passivant stays as a cap on that atom. One with other bonds can be lower.", "In HSE06 the passivant isn't only a cap, as it also bonds to other atoms: in charge 0, Hf169. Such a charge's energies aren't those of one bond.", "Bare: At a level outside the gap of Si, one of the two charges would in time give its carrier to those bands. It stays at the defect here, since this thin cell's gap is wider or its own atoms hold it.", "With the passivant: No other charge was run, as no form had an orbital at the defect that could take one in that range. This cell can't show a shallow level.", "With the passivant: The defect may have further levels in its own layer's wider gap, since a charge whose orbital lies in the bands of Si can't be kept on it here."], "conventions": "Edges, levels and orbitals count from each functional's own valence edge of Si, where that layer comes nearest to the bare defect. A built-in field makes that edge vary with depth, which moves any energy that changes the charge. A binding energy is what it takes to remove the passivant, and a reaction energy is negative where passivation gives energy off. An energy at an edge or at mid-gap has the Fermi level there in Si, and each defect in its lowest held charge. Atoms keep their numbers in the clean stack, added ones follow those, and z runs across the layers. Each near atom is at its periodic image nearest the defect, so a bond may cross the cell's edge. An IAO charge is an atom's charge in our DFT code's intrinsic atomic orbitals.", "band_edges_eV": {"HSE06": {"Si": {"valence": 0.0, "conduction": 1.13}, "amorphous HfO₂": {"valence": -2.86, "conduction": 2.69}}, "HISS": {"Si": {"valence": 0.0, "conduction": 1.41}, "amorphous HfO₂": {"valence": -3.22, "conduction": 3.13}}, "TASK": {"Si": {"valence": 0.0, "conduction": 1.0}, "amorphous HfO₂": {"valence": -2.6, "conduction": 2.71}}, "r²SCAN": {"Si": {"valence": 0.0, "conduction": 0.76}, "amorphous HfO₂": {"valence": -2.33, "conduction": 2.11}}, "G₀W₀ from HSE06, in the bulk crystal, on HSE06's scale, with no like correction to the defect's levels": {"known_error": "G₀W₀'s edges aren't shown to be better than the hybrids'. It has no vertex terms or vibrations, its gap of Si is 1.41 eV, or 26% over the 1.12 measured at room temperature, and a start from r²SCAN made seven crystals' gaps 6 to 15% narrower.", "Si": {"valence": -0.55, "conduction": 0.86}}}, "binding_energy_eV": {"against a free Cl atom": {"with both in charge 0": {"HSE06": 4.13, "HISS": 4.24, "r²SCAN": 4.24}, "at the valence edge": {"HSE06": 4.13, "HISS": 4.2, "r²SCAN": 4.09}, "at mid-gap": {"HSE06": 3.62, "HISS": 3.84, "r²SCAN": 3.71}, "at the conduction edge": {"HSE06": 3.06, "HISS": 3.13, "r²SCAN": 3.34}}}, "reaction_energy_at_mid-gap_eV": {"exchanging atoms with Cl₂ molecules": {"HSE06": -2.32, "HISS": -2.63, "r²SCAN": -2.42}, "from HCl, giving off 1/2 H₂": {"HSE06": -1.34, "HISS": -1.61, "r²SCAN": -1.45}}, "effect on the gap of Si": {"bare, it has a deep level in the gap; with the passivant, it is neutral across the gap": ["HSE06", "HISS"], "bare, it has the charge −1 across the gap, as a fixed charge or an ionised acceptor; with the passivant, it is neutral across the gap": ["r²SCAN"]}, "lowest_held_charges_as_the_Fermi_level_rises_through_that_gap": {"bare": {"HSE06": ["0", "−1"], "HISS": ["+1", "0", "−1"], "TASK": ["−1"], "r²SCAN": ["−1"]}, "passivated": {"HSE06": ["0"], "HISS": ["0"], "r²SCAN": ["0"]}}, "charge_transition_levels_eV": {"bare": {"+1/0": {"HSE06": -0.11, "HISS": 0.03, "TASK": -0.63, "r²SCAN": -0.42}, "0/−1": {"HSE06": 0.05, "HISS": 0.3, "TASK": -0.27, "r²SCAN": -0.15}}, "passivated": "No deep level was found."}, "agreement_of_the_functionals": {"spread_of_the_binding_energy_at_mid-gap": "0.22 eV, or 6% of HSE06's binding energy", "all_give_the_reaction_with_the_elements_one_sign": true, "all_give_one_effect_on_the_gap": false}, "bare_at_mid-gap_in_HSE06": [{"charge": "−1", "net_spin_moment_mu_B": 0, "atoms": [{"atom": "Si6", "bonds_angstrom": {"Si13": 2.354, "Si7": 2.422, "Si14": 2.428, "Hf169": 3.15}, "bond_angles_degrees": [94.8, 96.6, 100.1, 100.3, 104.0, 154.0], "iao_charge": -0.39, "iao_charge_in_the_clean_stack": 0.05}], "new_bonds_angstrom": {"Si6–Hf169": 3.15}, "largest_move_of_a_host_atom_angstrom": {"within 5 Å": 0.42, "beyond": 0.15}, "localised_orbitals": [{"eV": -0.51, "spin": "both", "filling": 1.0, "share_on_the_near_atoms": 0.55, "largest_shares": {"Si6": 0.22, "Si7": 0.06, "Si13": 0.05, "Si21": 0.04}}], "included_correction_for_periodic_images_eV": 0.03}], "passivated_in_HSE06": [{"charge": "0", "net_spin_moment_mu_B": 0, "atoms": [{"atom": "Cl238", "bonds_angstrom": {"Si6": 2.139, "Hf169": 2.732}, "bond_angles_degrees": [113.1], "iao_charge": -0.2}, {"atom": "Si6", "bonds_angstrom": {"Cl238": 2.139, "Si13": 2.31, "Si14": 2.311, "Si7": 2.413}, "bond_angles_degrees": [105.3, 107.3, 107.9, 108.8, 111.2, 116.0], "iao_charge": 0.23, "iao_charge_in_the_clean_stack": 0.05}, {"atom": "O123", "bonds_angstrom": {"Si5": 1.634, "Hf169": 2.072}, "bond_angles_degrees": [137.2], "iao_charge": -0.87, "iao_charge_in_the_clean_stack": -0.88}, {"atom": "Hf211", "bonds_angstrom": {"O181": 1.986, "O184": 1.997, "O131": 2.053, "O175": 2.057, "O202": 2.089}, "iao_charge": 1.55, "iao_charge_in_the_clean_stack": 1.56}], "new_bonds_angstrom": {"Si6–Cl238": 2.14, "Hf169–Cl238": 2.73}, "broken_bonds_angstrom": {"O123–Hf211": 2.97}, "largest_move_of_a_host_atom_angstrom": {"within 5 Å": 0.34, "beyond": 0.22}, "included_correction_for_periodic_images_eV": 0.0, "near_atoms_angstrom": {"Cl238": [0.29, -0.32, -0.98], "Si6": [-0.29, 0.32, 0.98], "Si13": [-1.21, -1.55, 1.98], "Si14": [1.57, 1.21, 2.02], "Si7": [-1.93, 2.07, 0.7], "O125": [-1.96, 2.36, -0.88], "Hf169": [-1.81, -1.24, -2.47], "O123": [-2.76, -2.17, -0.89], "O121": [2.32, 2.67, -0.79], "O137": [0.35, 1.97, -3.07], "Si5": [-2.33, -2.97, 0.47], "O152": [-0.5, -2.83, -2.64], "O225": [-0.43, -0.71, -3.86], "O158": [-2.76, 0.54, -2.97], "Si21": [-2.59, -0.21, 3.31], "Si24": [0.25, 2.64, 3.3], "O119": [2.8, -3.07, -1.18], "Si10": [-3.81, 1.2, 1.88], "Si15": [-1.1, 3.92, 1.85], "Si29": [-1.16, 1.2, 4.56], "O131": [-3.0, -2.08, -3.82], "O181": [-3.0, -4.64, -2.33], "O175": [4.84, -2.21, -3.19], "Hf211": [-4.37, -3.4, -3.06], "O202": [5.07, -4.88, -2.77], "O184": [-4.39, -3.86, -5.0]}}], "run_times": ["r²SCAN relaxation in our DFT code, 12 runs (236 to 237 atoms): 109 to 476 s each on 16 vCPUs (AMD EPYC, Intel Xeon, Intel Xeon 6975P-C).", "search of the defect's forms with the learned potential PET-MAD, 3 runs (236 to 237 atoms): 213 to 348 s each on 16 vCPUs (AMD EPYC).", "r²SCAN single point with a search for lower states in our DFT code, 5 runs (236 to 237 atoms): 208 to 631 s each on 16 vCPUs (AMD EPYC, Intel Xeon).", "r²SCAN rough single points on the proposed forms in our DFT code, 2 runs (236 to 237 atoms): 82 to 196 s each on 16 vCPUs (AMD EPYC, Intel Xeon 6975P-C).", "HSE06 relaxation in our DFT code, 2 runs (237 atoms): 712 to 1,341 s each on 16 vCPUs (AMD EPYC, Intel Xeon).", "HSE06 single point with a search for lower states in our DFT code, 5 runs (236 to 237 atoms): 941 to 2,912 s each on 32 vCPUs (AMD EPYC, Intel Xeon).", "HSE06 relaxation in our DFT code, 2 runs (236 atoms): 27 to 39 s each on one H200.", "HSE06 relaxation in our DFT code (236 atoms): 22 s on one H100.", "HISS single point with a search for lower states in our DFT code, 2 runs (236 atoms): 73 to 99 s each on one H200.", "HISS single point with a search for lower states in our DFT code (237 atoms): 1,365 s on 32 vCPUs (AMD EPYC).", "HISS single point with a search for lower states in our DFT code, 2 runs (236 to 237 atoms): 79 to 83 s each on one H100.", "TASK single point with a search for lower states in our DFT code, 4 runs (236 to 237 atoms): 240 to 563 s each on 16 vCPUs (AMD EPYC).", "relaxations with a learned potential, and not DFT, 2 runs (237 atoms): 5 to 6 s each on one shared H100.", "r²SCAN relaxation in our DFT code (237 atoms): 14 s on one H100."]}